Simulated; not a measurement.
{"formula": "SrZnO2", "space_group": "I-42d", "property": "Bader charges", "method": {"name": "r²SCAN, with Bader's analysis of the density", "program": "our DFT code", "known_error": "In our tests on over 100 crystals, our DFT code's and VASP's mean charges of an element differed by 0.01 e in the median, and by about 0.3 e at most, in perchlorates, where our DFT code's match a calculation with all the electrons."}, "notes": ["A Bader charge is not an oxidation state: in a salt it's usually smaller, and in an alloy it also counts how the atoms share the space.", "Our own script averages the atoms' charges, and gives any maximum of the density on a bond between two like atoms of a non-metal or metalloid to those atoms.", "The remaining notes are on the crystal's structure and ground state.", "The gap in r²SCAN is typically 20 to 30% too narrow, by our tests."], "values": {"mean_charges_e": {"Sr": 1.56, "Zn": 1.22, "O": -1.39}, "mean_basin_volumes_Å3": {"Sr": 16.7, "Zn": 10.8, "O": 14.7}}, "structure": {"cell": {"a": 5.712, "c": 6.971}, "sites": [["Sr", "4a", 0, 0, 0], ["Zn", "4b", 0, 0, 0.5], ["O", "8d", 0.3141, 0.25, 0.125]], "relaxed_in": "r²SCAN", "starting_structure": "a calculated one from the Alexandria database"}, "ground_state": {"method": "r²SCAN", "program": "our DFT code", "energy_above_hull_meV_per_atom": 97, "magnetic_order": "none"}, "notes_on_the_results": {"notes": ["The remaining notes are on the crystal's structure and ground state.", "The crystal lies 97 meV per atom above another structure of this formula, a measured one (COD 1540012) in space group Pnma."]}, "run_times": {"this_property": ["Our DFT code, r²SCAN single point with Bader charges (8 atoms, 7×7×7 k-mesh): 11 s on 4 vCPUs (AMD EPYC)."]}}